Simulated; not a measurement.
{"formula": "FePO4", "space_group": "P2_1/c", "property": "altermagnetism and spin splitting", "method": {"name": "r²SCAN+U (U = 2.5 eV on Fe)", "program": "dft", "known_error": "Its classing of a given order agreed with a second analysis for all 137 antiferromagnets in our tests, so it is as sure as the calculated order and structure."}, "notes": ["These values belong to the calculated collinear order, which may well not be the real one, and another order would have others.", "In the calculated order, spins are opposed in all of the Fe–Fe pairs at 3.31 Å and in none at 4.72 Å. The real crystal's pattern can be another.", "The remaining notes are on the crystal's structure and ground state.", "A real form can lie above another if it is made at high pressure or temperature. DFT can also misrank two forms, as r²SCAN puts rutile above anatase, and hcp Co above bcc.", "In our tests on oxides, the gap in r²SCAN with a U missed measured ones by 0.5 eV on average, and was about as often too wide as too narrow.", "r²SCAN+U can choose the wrong magnetic order, or give one to a crystal that really has none."], "caution": "The crystal's structure or ground state is in some doubt; see the notes after the results.", "values": {"is_altermagnet": false, "largest_spin_moment_within_a_sphere_μB": 3.9, "best_other_order_less_best_altermagnet_meV_per_magnetic_atom": -12}, "measured": ["Measured on FePO4 (Pnma): ordered moment 4.15 μB (for Fe, at 2 K, by neutron diffraction, on a powder)."], "structure": {"cell": {"a": 5.546, "b": 7.476, "c": 9.274, "beta": 120.07}, "sites": [["Fe", "4e", 0.1715, 0.1919, 0.0603], ["P", "4e", 0.1852, 0.5435, 0.2715], ["O", "4e", 0.0138, 0.1395, 0.3891], ["O", "4e", 0.0462, 0.5253, 0.3829], ["O", "4e", 0.2455, 0.145, 0.737], ["O", "4e", 0.4527, 0.6505, 0.3716]], "relaxed_in": "r²SCAN+U (U = 2.5 eV on Fe)", "starting_structure": "a measured one from the Crystallography Open Database"}, "ground_state": {"method": "r²SCAN+U", "program": "dft", "energy_above_hull_meV_per_atom": 11, "magnetic_order": "antiferromagnetic"}, "notes_on_the_results": {"notes": ["It isn't an altermagnet, since a translation takes one spin's atoms to the other's, which makes the two spins' bands the same at every k-point. Of the orders that were searched, the best altermagnet lies 12 meV per Fe higher. That compares the best order of each sort on the structure and k-points of the search's rougher runs, and so leaves out what each gains by relaxing.", "The remaining notes are on the crystal's structure and ground state.", "The crystal lies 11 meV per atom above another structure of this formula, one from the Materials Project in space group P-1."]}}